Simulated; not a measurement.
{"series": "GaN with 2 X on cation sites and 2 Ti on cation sites, in a cell of 48 formula units, stress-free", "what_changes": "the element X", "about": "These values are gathered from the members' own records, and the series may have further members that aren't given here. A pair of members is compared in the methods that have both. The methods disagree on it if two put it in opposite orders, each by more than any stated margin, and it's otherwise too close to tell if one is within that margin. Signs are counted likewise. A percentage is null where the mean size is within the margin. Agreement between methods doesn't show that they're right.", "quantities": [{"quantity": "the rock salt phase's energy over the wurtzite phase's, in meV per formula unit", "methods_and_checks": ["DFT, from structures that the learned potential PET-MAD proposed. Each semilocal functional has its own relaxations, and any other method is a single point on those of r²SCAN+rVV10. Rock salt's cations are always quasi-random. The nearest checks against measurements follow, for r²SCAN+rVV10. The dopant's share past which rock salt is lower than wurtzite, against where it first appears in films: 33% off on 4 values (mark 25%). This missed our marks. It's 49% against 35 to 40% in AlScN, 37% against 58% in ZnMgO, and 19% against 30% in AlCrN."], "members": [{"member": "Mg", "r²SCAN+rVV10": 773.5, "r²SCAN": 828.8, "PBEsol": 743.0, "LDA": 756.4, "HSE06": 838.0}, {"member": "Ca", "r²SCAN+rVV10": 754.2, "r²SCAN": 809.7, "PBEsol": 721.3, "LDA": 732.9, "HSE06": 822.6}, {"member": "Zn", "r²SCAN+rVV10": 812.4, "r²SCAN": 868.0, "PBEsol": 783.4, "LDA": 799.5, "HSE06": 876.6}, {"member": "Be", "r²SCAN+rVV10": 823.5, "r²SCAN": 875.2, "PBEsol": 790.6, "LDA": 806.7, "HSE06": 882.5}, {"member": "Sr", "r²SCAN+rVV10": 782.0, "r²SCAN": 835.8, "PBEsol": 742.9, "LDA": 757.4, "HSE06": 848.9}], "agreement": {"margin": 2.0, "all methods": {"on_each_member's_sign": {"agree": 5, "disagree": 0}, "on_each_pair's_order": {"agree": 9, "disagree": 0, "too_close_to_tell": 1}}, "r²SCAN against r²SCAN+rVV10": {"on_each_member's_sign": {"agree": 5, "disagree": 0}, "on_each_pair's_order": {"agree": 10, "disagree": 0}, "mean_difference": 54.4, "mean_absolute_difference_as_percent_of_the_mean_size": 6.9, "mean_absolute_difference_in_changes_between_members_as_percent_of_their_mean_size": 5.4}, "PBEsol against r²SCAN+rVV10": {"on_each_member's_sign": {"agree": 5, "disagree": 0}, "on_each_pair's_order": {"agree": 9, "disagree": 0, "too_close_to_tell": 1}, "mean_difference": -32.9, "mean_absolute_difference_as_percent_of_the_mean_size": 4.2, "mean_absolute_difference_in_changes_between_members_as_percent_of_their_mean_size": 12.7}, "LDA against r²SCAN+rVV10": {"on_each_member's_sign": {"agree": 5, "disagree": 0}, "on_each_pair's_order": {"agree": 9, "disagree": 0, "too_close_to_tell": 1}, "mean_difference": -18.5, "mean_absolute_difference_as_percent_of_the_mean_size": 2.3, "mean_absolute_difference_in_changes_between_members_as_percent_of_their_mean_size": 15.7}, "HSE06 against r²SCAN+rVV10": {"on_each_member's_sign": {"agree": 5, "disagree": 0}, "on_each_pair's_order": {"agree": 10, "disagree": 0}, "mean_difference": 64.6, "mean_absolute_difference_as_percent_of_the_mean_size": 8.2, "mean_absolute_difference_in_changes_between_members_as_percent_of_their_mean_size": 12.1}}}, {"quantity": "the wurtzite phase's gap, in eV", "methods_and_checks": ["DFT, from structures that the learned potential PET-MAD proposed. Each semilocal functional has its own relaxations, and any other method is a single point on those of r²SCAN+rVV10. The gap counts a defect's level. The nearest checks against measurements follow. The HSE06 gap, against AlScN, AlBN, AlYN and ZnMgO films: 12% off on 13 values (mark 10%); the changes are 39% off; 7 of 8 go the right way. This missed our marks."], "members": [{"member": "Mg", "r²SCAN+rVV10": 2.48, "r²SCAN": 2.48, "PBEsol": 2.0, "LDA": 2.23, "HSE06": 3.36}, {"member": "Ca", "r²SCAN+rVV10": 2.34, "r²SCAN": 2.34, "PBEsol": 1.87, "LDA": 2.1, "HSE06": 3.26}, {"member": "Zn", "r²SCAN+rVV10": 2.3, "r²SCAN": 2.3, "PBEsol": 1.84, "LDA": 2.06, "HSE06": 3.22}, {"member": "Be", "r²SCAN+rVV10": 2.54, "r²SCAN": 2.54, "PBEsol": 2.06, "LDA": 2.29, "HSE06": 3.41}, {"member": "Sr", "r²SCAN+rVV10": 2.06, "r²SCAN": 2.06, "PBEsol": 1.6, "LDA": 1.8, "HSE06": 3.0}], "agreement": {"margin": 0.03, "all methods": {"on_each_member's_sign": {"agree": 5, "disagree": 0}, "on_each_pair's_order": {"agree": 9, "disagree": 0, "too_close_to_tell": 1}}, "r²SCAN against r²SCAN+rVV10": {"on_each_member's_sign": {"agree": 5, "disagree": 0}, "on_each_pair's_order": {"agree": 10, "disagree": 0}, "mean_difference": 0.0, "mean_absolute_difference_as_percent_of_the_mean_size": 0.0, "mean_absolute_difference_in_changes_between_members_as_percent_of_their_mean_size": 0.0}, "PBEsol against r²SCAN+rVV10": {"on_each_member's_sign": {"agree": 5, "disagree": 0}, "on_each_pair's_order": {"agree": 9, "disagree": 0, "too_close_to_tell": 1}, "mean_difference": -0.47, "mean_absolute_difference_as_percent_of_the_mean_size": 20.1, "mean_absolute_difference_in_changes_between_members_as_percent_of_their_mean_size": 5.3}, "LDA against r²SCAN+rVV10": {"on_each_member's_sign": {"agree": 5, "disagree": 0}, "on_each_pair's_order": {"agree": 10, "disagree": 0}, "mean_difference": -0.248, "mean_absolute_difference_as_percent_of_the_mean_size": 10.6, "mean_absolute_difference_in_changes_between_members_as_percent_of_their_mean_size": 4.4}, "HSE06 against r²SCAN+rVV10": {"on_each_member's_sign": {"agree": 5, "disagree": 0}, "on_each_pair's_order": {"agree": 10, "disagree": 0}, "mean_difference": 0.906, "mean_absolute_difference_as_percent_of_the_mean_size": 38.7, "mean_absolute_difference_in_changes_between_members_as_percent_of_their_mean_size": 15.8}}}, {"quantity": "the barrier to uniform reversal by the layered hexagonal structure, in meV per formula unit", "methods_and_checks": ["DFT, from structures that the learned potential PET-MAD proposed. Each semilocal functional has its own relaxations, and any other method is a single point on those of r²SCAN+rVV10. A barrier is its top over the starting state, so it leaves out the larger climb from any lower structure on the way. Barriers have no measured values. The nearest checks against measurements follow, for r²SCAN+rVV10. The steepest slope of a uniform reversal's energy against its polarisation, in stress-free cells, against alloy films' coercive fields: 4.0 times as large on 9 values (mark 50%). This missed our marks. In clamped AlScN it's 6 times. Films switch by nuclei and moving walls. That slope's relative changes, against those of coercive fields: the changes are 39% off; 12 of 14 go the right way. This met our marks."], "members": [{"member": "Mg", "r²SCAN+rVV10": 424.1, "r²SCAN": 431.0, "PBEsol": 402.9, "LDA": 417.4, "HSE06": 427.1}, {"member": "Ca", "r²SCAN+rVV10": 421.4, "r²SCAN": 428.8, "PBEsol": 398.3, "LDA": 411.7, "HSE06": 426.2}, {"member": "Zn", "r²SCAN+rVV10": 436.1, "r²SCAN": 442.3, "PBEsol": 414.3, "LDA": 430.1, "HSE06": 437.9}, {"member": "Be", "r²SCAN+rVV10": 435.5, "r²SCAN": 440.3, "PBEsol": 413.7, "LDA": 429.6, "HSE06": 435.8}, {"member": "Sr", "r²SCAN+rVV10": 440.8, "r²SCAN": 447.2, "PBEsol": 415.0, "LDA": 430.1, "HSE06": 444.3}], "agreement": {"margin": 2.0, "all methods": {"on_each_member's_sign": {"agree": 5, "disagree": 0}, "on_each_pair's_order": {"agree": 6, "disagree": 0, "too_close_to_tell": 4}}, "r²SCAN against r²SCAN+rVV10": {"on_each_member's_sign": {"agree": 5, "disagree": 0}, "on_each_pair's_order": {"agree": 9, "disagree": 0, "too_close_to_tell": 1}, "mean_difference": 6.34, "mean_absolute_difference_as_percent_of_the_mean_size": 1.5, "mean_absolute_difference_in_changes_between_members_as_percent_of_their_mean_size": 11.6}, "PBEsol against r²SCAN+rVV10": {"on_each_member's_sign": {"agree": 5, "disagree": 0}, "on_each_pair's_order": {"agree": 7, "disagree": 0, "too_close_to_tell": 3}, "mean_difference": -22.7, "mean_absolute_difference_as_percent_of_the_mean_size": 5.3, "mean_absolute_difference_in_changes_between_members_as_percent_of_their_mean_size": 20.7}, "LDA against r²SCAN+rVV10": {"on_each_member's_sign": {"agree": 5, "disagree": 0}, "on_each_pair's_order": {"agree": 7, "disagree": 0, "too_close_to_tell": 3}, "mean_difference": -7.8, "mean_absolute_difference_as_percent_of_the_mean_size": 1.8, "mean_absolute_difference_in_changes_between_members_as_percent_of_their_mean_size": 26.2}, "HSE06 against r²SCAN+rVV10": {"on_each_member's_sign": {"agree": 5, "disagree": 0}, "on_each_pair's_order": {"agree": 8, "disagree": 0, "too_close_to_tell": 2}, "mean_difference": 2.68, "mean_absolute_difference_as_percent_of_the_mean_size": 0.6, "mean_absolute_difference_in_changes_between_members_as_percent_of_their_mean_size": 21.1}}}, {"quantity": "the barrier on the lowest free path found, in meV per formula unit", "methods_and_checks": ["DFT, from structures that the learned potential PET-MAD proposed. Each semilocal functional has its own relaxations, and any other method is a single point on those of r²SCAN+rVV10. A barrier is its top over the starting state, so it leaves out the larger climb from any lower structure on the way. On a free path the rows of atoms needn't reverse in step, so its barrier depends on the cell's size. The main method is r²SCAN+rVV10. The other methods have only the saddle that is highest in the main one. Barriers have no measured values. The nearest checks against measurements follow, for r²SCAN+rVV10. The steepest slope of a uniform reversal's energy against its polarisation, in stress-free cells, against alloy films' coercive fields: 4.0 times as large on 9 values (mark 50%). This missed our marks. In clamped AlScN it's 6 times. Films switch by nuclei and moving walls. That slope's relative changes, against those of coercive fields: the changes are 39% off; 12 of 14 go the right way. This met our marks."], "members": [{"member": "Mg", "r²SCAN+rVV10": 112.6, "r²SCAN": 106.8, "PBEsol": 105.4, "LDA": 112.5, "HSE06": 103.4}, {"member": "Ca", "r²SCAN+rVV10": 108.1, "r²SCAN": 101.9, "PBEsol": 100.7, "LDA": 107.8, "HSE06": 98.3}, {"member": "Zn", "r²SCAN+rVV10": 118.2, "r²SCAN": 112.2, "PBEsol": 110.7, "LDA": 118.0, "HSE06": 108.6}, {"member": "Be", "r²SCAN+rVV10": 113.9, "r²SCAN": 108.1, "PBEsol": 106.8, "LDA": 113.8, "HSE06": 104.6}, {"member": "Sr", "r²SCAN+rVV10": 104.5, "r²SCAN": 98.9, "PBEsol": 97.5, "LDA": 104.1, "HSE06": 95.9}], "agreement": {"margin": 2.0, "all methods": {"on_each_member's_sign": {"agree": 5, "disagree": 0}, "on_each_pair's_order": {"agree": 9, "disagree": 0, "too_close_to_tell": 1}}, "r²SCAN against r²SCAN+rVV10": {"on_each_member's_sign": {"agree": 5, "disagree": 0}, "on_each_pair's_order": {"agree": 9, "disagree": 0, "too_close_to_tell": 1}, "mean_difference": -5.88, "mean_absolute_difference_as_percent_of_the_mean_size": 5.3, "mean_absolute_difference_in_changes_between_members_as_percent_of_their_mean_size": 4.2}, "PBEsol against r²SCAN+rVV10": {"on_each_member's_sign": {"agree": 5, "disagree": 0}, "on_each_pair's_order": {"agree": 9, "disagree": 0, "too_close_to_tell": 1}, "mean_difference": -7.24, "mean_absolute_difference_as_percent_of_the_mean_size": 6.5, "mean_absolute_difference_in_changes_between_members_as_percent_of_their_mean_size": 3.9}, "LDA against r²SCAN+rVV10": {"on_each_member's_sign": {"agree": 5, "disagree": 0}, "on_each_pair's_order": {"agree": 9, "disagree": 0, "too_close_to_tell": 1}, "mean_difference": -0.22, "mean_absolute_difference_as_percent_of_the_mean_size": 0.2, "mean_absolute_difference_in_changes_between_members_as_percent_of_their_mean_size": 2.4}, "HSE06 against r²SCAN+rVV10": {"on_each_member's_sign": {"agree": 5, "disagree": 0}, "on_each_pair's_order": {"agree": 9, "disagree": 0, "too_close_to_tell": 1}, "mean_difference": -9.3, "mean_absolute_difference_as_percent_of_the_mean_size": 8.3, "mean_absolute_difference_in_changes_between_members_as_percent_of_their_mean_size": 8.4}}}, {"quantity": "the polarisation that reverses by the layered hexagonal structure, in μC/cm²", "methods_and_checks": ["DFT, from structures that the learned potential PET-MAD proposed. Each semilocal functional has its own relaxations, and any other method is a single point on those of r²SCAN+rVV10. The nearest checks against measurements follow, for r²SCAN+rVV10. The polarisation, against the remanent one of AlScN, AlBN, AlYN, AlGdN, GaScN and ZnMgO films: 7% off on 15 values (mark 10%); the changes are 37% off; 6 of 6 go the right way. This met our marks."], "members": [{"member": "Mg", "r²SCAN+rVV10": 132.7, "r²SCAN": 132.1, "PBEsol": 132.4, "LDA": 135.1}, {"member": "Ca", "r²SCAN+rVV10": 131.3, "r²SCAN": 130.7, "PBEsol": 131.0, "LDA": 133.7}, {"member": "Zn", "r²SCAN+rVV10": 133.3, "r²SCAN": 132.6, "PBEsol": 133.0, "LDA": 135.7}, {"member": "Be", "r²SCAN+rVV10": 134.5, "r²SCAN": 133.8, "PBEsol": 134.2, "LDA": 136.9}, {"member": "Sr", "r²SCAN+rVV10": 130.8, "r²SCAN": 130.2, "PBEsol": 130.5, "LDA": 133.2}], "agreement": {"margin": 0.3, "all methods": {"on_each_member's_sign": {"agree": 5, "disagree": 0}, "on_each_pair's_order": {"agree": 10, "disagree": 0}}, "r²SCAN against r²SCAN+rVV10": {"on_each_member's_sign": {"agree": 5, "disagree": 0}, "on_each_pair's_order": {"agree": 10, "disagree": 0}, "mean_difference": -0.64, "mean_absolute_difference_as_percent_of_the_mean_size": 0.5, "mean_absolute_difference_in_changes_between_members_as_percent_of_their_mean_size": 3.2}, "PBEsol against r²SCAN+rVV10": {"on_each_member's_sign": {"agree": 5, "disagree": 0}, "on_each_pair's_order": {"agree": 10, "disagree": 0}, "mean_difference": -0.3, "mean_absolute_difference_as_percent_of_the_mean_size": 0.2, "mean_absolute_difference_in_changes_between_members_as_percent_of_their_mean_size": 0.0}, "LDA against r²SCAN+rVV10": {"on_each_member's_sign": {"agree": 5, "disagree": 0}, "on_each_pair's_order": {"agree": 10, "disagree": 0}, "mean_difference": 2.4, "mean_absolute_difference_as_percent_of_the_mean_size": 1.8, "mean_absolute_difference_in_changes_between_members_as_percent_of_their_mean_size": 0.0}}}]}